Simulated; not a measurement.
{"subject": "A step of wet etching: the Si–O bond of Si(OSiH₃)F₂–OSiH₃, attacked in water by H₂SO₄, with 3 further water molecules", "context": "The cluster is a free molecule that stands for one site of SiO₂, with no lattice to hold it. The etchant is met in hot sulfuric acid. Clusters and etchants are crossed systematically, so this needn't be a workable etch, and one step's rate isn't a film's etch rate.", "cluster_smiles": "F[Si:1](F)(O[SiH3])[O:2][SiH3]", "etchant_smiles": "[OH:3]S(O)(=O)=O", "numbered_atoms": "1 is the centre, 2 leaves it, and 3 or an atom like it attacks. Protons on N, O, S and halogens are free to move, so the names are of the starting forms.", "total_charge": 0, "method": {"search": "A learned potential (OrbMol-v2), with a correction for the solvent that we fitted to DFT, searched at random for the complexes, intermediates and saddles, with protons passing directly or by way of the other molecules. It kept only paths on which the named etchant breaks the named bond, though a water may bind the centre too, and which leave the cluster's other bonds whole. So an attack by another of the molecules, on another bond or on a capping group may be faster. Most of that search ran on a quicker network that we taught to copy the potential, which then refined the lowest. All structures are closed shells, so no path by way of radicals, or of the solid's own electrons and holes, was searched.", "structures_and_vibrations": "B3LYP-D4 in PySCF, in a C-PCM continuum of water with SMD's radii (but at least 2 Å for metals), then converged the lowest candidates, followed each saddle downhill to both its ends by relaxations in short steps, and gave the vibrations, by differences of its forces. Its basis is def2-SVP on H to F, and def2-TZVP on heavier atoms without the main groups' f functions, with diffuse functions on N, chalcogens and halogens. Every structure, vibration and energy here is from DFT or beyond. ", "energies": "Final energies are single points by PySCF, in the def2-TZVPD basis with density fitting, in SMD's continuum of water at 25 °C, with SMD18's radii for Br and I and at least 2 Å for each metal. Elements past Kr have def2's scalar-relativistic core potentials, and there is no other relativity, no spin–orbit coupling and no counterpoise correction. The second continuum is C-PCM, with 1.2 times the van der Waals radii (1.32 Å for H, and at least 2.4 Å for metals) and no surface tensions. The values in a vacuum are on the same structures. There most ions with two or more negative charges don't bind their last electrons, which only the basis holds in. CCSD(T) is a composite estimate of its basis limit in a vacuum, with ωB97M-V's solvation energy added: Hartree–Fock in quadruple zeta, MP2's correlation extrapolated from triple and quadruple zeta (both by PySCF), and Psi4's DLPNO-CCSD(T) less its local MP2 in triple zeta, with its normal cut-offs, but for a tight one on pairs and looser ones on triples. The bases are jun-cc-pV(n+d)Z for H, B to F and Al to Cl, cc-pwCVnZ for the d block, and aug-cc-pwCVnZ less its highest diffuse shell for the heavier p block, with core potentials from Cu on. The d block's outer cores and the heavier p block's d shells are correlated, and other cores are frozen. On 14 small reactions of ours, the local approximation was 0.014 eV (0.6% of their mean size) from canonical CCSD(T) on average, and at most 0.04 eV (3%), and bound every complex a little too weakly.", "charges_and_bond_orders": "Charges, Wiberg's bond orders (both in intrinsic atomic orbitals) and frontier levels are ωB97M-V's in SMD. Atoms are numbered by their lines in that point's own structure, and angles are in degrees.", "free_energies": "A free energy adds to each method's energy the zero-point and thermal terms of a rigid rotor and harmonic oscillator, with Grimme's free-rotor entropy for soft modes, at 1 mol/L. Each state is the lowest arrangement that was found for it, with no symmetry number or entropy of conformers, so values are for one bond. Changes of conformer and of hydrogen bonds, the moves of protons away from an intermediate's centre or within the reactants' and products' complexes, and a metal's uptake of water are all taken to be fast.", "barriers_and_rates": "The barrier is the largest rise in free energy along the path, from the separate reactants, their complex, or any intermediate that is reached before that rise's top. B3LYP-D4, with estimated thermal terms, judges which minima off the path are so reached. But where such a minimum seemed deep enough to raise the barrier, and its way in lay within about 30 kJ/mol of that top, ωB97M-V at 25 °C settles it for all methods. Every method's barrier is along the path that is lowest by ωB97M-V, which needn't be its own lowest. Rates are Eyring's, with no tunnelling or recrossing. The continuum is that of pure water at 25 °C at every temperature, which is a rough stand-in for a hot or concentrated bath, and its own entropy is counted in the energy. Bringing molecules together costs a gas's entropy here, so a barrier from the separate reactants probably grows too fast with temperature, by roughly 15 kJ/mol in 100 K, and these rates give no reliable activation energy."}, "known_errors": "These calculations missed their check against measurements, in every method. On 31 measured rates of molecules in water, ωB97M-V's barriers are 13 kJ/mol (17%) off on average, which is over a hundredfold in rate. It orders 49 of 53 clearly different pairs of molecules' rates rightly, but its differences are about as far off as the measured ones are large. Against 19 etch rates of Si, Ge and their compounds, each taken as one site's barrier, it's 27 kJ/mol (30%) off, and orders only 16 of 21 clear pairs rightly, so it doesn't predict selectivities. Its 22 activation energies are 30 kJ/mol (51%) too low on average. No molecule tested an oxidation, fluoride's attack on Si, or any bond of Si or Ge but Si–O, and nothing tested HfO₂, ZrO₂, a low-k film or any III–V compound but AlN. For Si–O bonds, ωB97M-V's barriers are 13 kJ/mol (19%) too high on average for four methylsiloxanes with H₃O⁺ and OH⁻, but 30 (30%) too low against six etch rates of silica. In our own tests, three new searches in place of the one, with an earlier and less thorough way of following them up, moved 102 barriers by 4 kJ/mol (6%) on average, 13 of them by over 10, and by at most 26. Converging and vibrating the structures again in a triple-zeta basis on every atom moved 21 smaller cases' barriers by 1.2 kJ/mol (1.4%) on average, and by at most 4. The forces leave out the grid's response. Adding it, on a finer grid, moved 34 structures' free energies by 0.3 kJ/mol on average (0.4% of a typical barrier), and by at most 3.", "separate_reactants": {"about": "The zero of every level is the cluster alone at 1 mol/L, and the etchant together with its waters at 1 mol/L, each in the continuum. That leaves out the coming together of HSO₄⁻ and H₃O⁺ from a dilute bath, whose free energy is +21 kJ/mol by ωB97M-V at 1 mol/L, from three waters round each.", "cluster": {"centre": "Si2", "centre's_charge": 2.09, "centre's_neighbours": [{"atoms": "Si2–O6", "group": "O(Si), which leaves", "length_ang": 1.59, "bond_order": 0.78, "charge": -1.02, "hydrogen_bonds_accepted": 0}, {"atoms": "Si2–F1", "group": "F", "length_ang": 1.597, "bond_order": 0.64, "charge": -0.58, "hydrogen_bonds_accepted": 0, "angle_from_the_leaving_atom": 109}, {"atoms": "Si2–F3", "group": "F", "length_ang": 1.596, "bond_order": 0.64, "charge": -0.58, "hydrogen_bonds_accepted": 0, "angle_from_the_leaving_atom": 109}, {"atoms": "Si2–O4", "group": "O(Si)", "length_ang": 1.589, "bond_order": 0.78, "charge": -1.02, "hydrogen_bonds_accepted": 0, "angle_from_the_leaving_atom": 115}], "highest_filled_eV": -11.351, "lowest_empty_eV": 0.655, "imaginary_modes_counted_as_real_per_cm": ["36i"]}, "etchant_with_its_waters": {"molecules": "HSO₄⁻ + H₃O⁺ + 2 H₂O", "highest_filled_eV": -10.471, "imaginary_modes_counted_as_real_per_cm": ["7i"]}}, "mechanism": "associative: the centre takes a new group, and the bond breaks afterwards", "lowest_path_found": [{"point": "the reactants' complex", "molecules": "Si₃H₆O₂F₂ + HSO₄⁻ + H₃O⁺ + 2 H₂O", "free_energy_at_25_C_kJ_per_mol": {"ωB97M-V": 34.2, "PBE0-D3(BJ)": 37.0, "r²SCAN-D4": 33.4, "LC-ωPBE-D3(BJ)": 35.5, "ωB97M-V in C-PCM": 34.9}, "energy_without_thermal_terms_by_ωB97M-V_kJ_per_mol": -31.0, "centre": "Si2", "centre's_charge": 2.06, "centre's_neighbours": [{"atoms": "Si2–O6", "group": "O(Si), which leaves", "length_ang": 1.586, "bond_order": 0.78, "charge": -1.01, "hydrogen_bonds_accepted": 0}, {"atoms": "Si2–F1", "group": "F", "length_ang": 1.602, "bond_order": 0.64, "charge": -0.58, "hydrogen_bonds_accepted": 0, "angle_from_the_leaving_atom": 109}, {"atoms": "Si2–F3", "group": "F", "length_ang": 1.603, "bond_order": 0.63, "charge": -0.56, "hydrogen_bonds_accepted": 1, "angle_from_the_leaving_atom": 111}, {"atoms": "Si2–O4", "group": "O(Si)", "length_ang": 1.591, "bond_order": 0.78, "charge": -1.01, "hydrogen_bonds_accepted": 0, "angle_from_the_leaving_atom": 115}], "imaginary_modes_counted_as_real_per_cm": ["27i"]}, {"point": "saddle 1", "what": "Between the two ends of its descents, Si2–O10 forms.", "unstable_mode_per_cm": "133i", "that_mode_mostly_changes": ["Si2–O10"], "free_energy_at_25_C_kJ_per_mol": {"ωB97M-V": 56.5, "PBE0-D3(BJ)": 64.4, "r²SCAN-D4": 58.9, "LC-ωPBE-D3(BJ)": 59.5, "ωB97M-V in C-PCM": 56.7}, "energy_without_thermal_terms_by_ωB97M-V_kJ_per_mol": -14.2, "centre": "Si2", "centre's_charge": 2.0, "centre's_neighbours": [{"atoms": "Si2–O6", "group": "O(Si), which leaves", "length_ang": 1.629, "bond_order": 0.72, "charge": -1.01, "hydrogen_bonds_accepted": 1}, {"atoms": "Si2–F1", "group": "F", "length_ang": 1.599, "bond_order": 0.64, "charge": -0.57, "hydrogen_bonds_accepted": 0, "angle_from_the_leaving_atom": 116}, {"atoms": "Si2–F3", "group": "F", "length_ang": 1.657, "bond_order": 0.55, "charge": -0.58, "hydrogen_bonds_accepted": 1, "angle_from_the_leaving_atom": 98}, {"atoms": "Si2–O4", "group": "O(Si)", "length_ang": 1.596, "bond_order": 0.77, "charge": -1.01, "hydrogen_bonds_accepted": 0, "angle_from_the_leaving_atom": 121}, {"atoms": "Si2–O10", "group": "O(S)", "length_ang": 2.261, "bond_order": 0.23, "charge": -0.96, "hydrogen_bonds_accepted": 0, "angle_from_the_leaving_atom": 84}]}, {"point": "intermediate 1", "what": "an adduct", "molecules": "Si₃H₇SO₆F₂⁻ + H₃O⁺ + 2 H₂O", "free_energy_at_25_C_kJ_per_mol": {"ωB97M-V": 53.5, "PBE0-D3(BJ)": 58.1, "r²SCAN-D4": 51.3, "LC-ωPBE-D3(BJ)": 54.7, "ωB97M-V in C-PCM": 53.5}, "energy_without_thermal_terms_by_ωB97M-V_kJ_per_mol": -18.6, "centre": "Si2", "centre's_charge": 1.96, "centre's_neighbours": [{"atoms": "Si2–O6", "group": "O(Si), which leaves", "length_ang": 1.634, "bond_order": 0.71, "charge": -1.02, "hydrogen_bonds_accepted": 0}, {"atoms": "Si2–F1", "group": "F", "length_ang": 1.695, "bond_order": 0.51, "charge": -0.62, "hydrogen_bonds_accepted": 0, "angle_from_the_leaving_atom": 94}, {"atoms": "Si2–F3", "group": "F", "length_ang": 1.624, "bond_order": 0.61, "charge": -0.59, "hydrogen_bonds_accepted": 0, "angle_from_the_leaving_atom": 119}, {"atoms": "Si2–O4", "group": "O(Si)", "length_ang": 1.657, "bond_order": 0.67, "charge": -1.0, "hydrogen_bonds_accepted": 1, "angle_from_the_leaving_atom": 122}, {"atoms": "Si2–O8", "group": "O(S)", "length_ang": 1.879, "bond_order": 0.42, "charge": -0.93, "hydrogen_bonds_accepted": 0, "angle_from_the_leaving_atom": 89}]}, {"point": "saddle 2", "what": "Between the two ends of its descents, H23 moves from O13 to O6.", "unstable_mode_per_cm": "461i", "that_mode_mostly_changes": ["O6–H23", "O13–H23"], "free_energy_at_25_C_kJ_per_mol": {"ωB97M-V": 69.7, "PBE0-D3(BJ)": 68.9, "r²SCAN-D4": 62.4, "LC-ωPBE-D3(BJ)": 66.2, "ωB97M-V in C-PCM": 72.9}, "energy_without_thermal_terms_by_ωB97M-V_kJ_per_mol": 4.4, "note": "By ωB97M-V, with the thermal terms, it lies under a neighbouring minimum, and so is no barrier from that side.", "centre": "Si2", "centre's_charge": 1.97, "centre's_neighbours": [{"atoms": "Si2–O6", "group": "O(Si), which leaves", "length_ang": 1.789, "bond_order": 0.49, "charge": -0.91, "hydrogen_bonds_accepted": 1}, {"atoms": "Si2–F1", "group": "F", "length_ang": 1.712, "bond_order": 0.49, "charge": -0.59, "hydrogen_bonds_accepted": 1, "angle_from_the_leaving_atom": 177}, {"atoms": "Si2–F3", "group": "F", "length_ang": 1.628, "bond_order": 0.61, "charge": -0.59, "hydrogen_bonds_accepted": 0, "angle_from_the_leaving_atom": 89}, {"atoms": "Si2–O4", "group": "O(Si)", "length_ang": 1.642, "bond_order": 0.7, "charge": -1.01, "hydrogen_bonds_accepted": 0, "angle_from_the_leaving_atom": 89}, {"atoms": "Si2–O12", "group": "O(S)", "length_ang": 1.688, "bond_order": 0.63, "charge": -0.94, "hydrogen_bonds_accepted": 0, "angle_from_the_leaving_atom": 94}], "other_changing_bonds": [{"atoms": "O6–H23", "length_ang": 1.227, "bond_order": 0.39}, {"atoms": "O13–H23", "length_ang": 1.187, "bond_order": 0.43}]}, {"point": "intermediate 2", "what": "an adduct", "molecules": "Si₃H₇SO₆F₂⁻ + H₃O⁺ + 2 H₂O", "free_energy_at_25_C_kJ_per_mol": {"ωB97M-V": 70.5, "PBE0-D3(BJ)": 73.5, "r²SCAN-D4": 69.0, "LC-ωPBE-D3(BJ)": 70.7, "ωB97M-V in C-PCM": 72.0}, "energy_without_thermal_terms_by_ωB97M-V_kJ_per_mol": -3.4, "centre": "Si2", "centre's_charge": 1.98, "centre's_neighbours": [{"atoms": "Si2–O6", "group": "OH(Si), which leaves", "length_ang": 1.887, "bond_order": 0.39, "charge": -0.83, "hydrogen_bonds_accepted": 0}, {"atoms": "Si2–F1", "group": "F", "length_ang": 1.663, "bond_order": 0.56, "charge": -0.61, "hydrogen_bonds_accepted": 0, "angle_from_the_leaving_atom": 179}, {"atoms": "Si2–F3", "group": "F", "length_ang": 1.619, "bond_order": 0.62, "charge": -0.58, "hydrogen_bonds_accepted": 0, "angle_from_the_leaving_atom": 87}, {"atoms": "Si2–O4", "group": "O(Si)", "length_ang": 1.635, "bond_order": 0.7, "charge": -1.01, "hydrogen_bonds_accepted": 0, "angle_from_the_leaving_atom": 85}, {"atoms": "Si2–O12", "group": "O(S)", "length_ang": 1.679, "bond_order": 0.64, "charge": -0.95, "hydrogen_bonds_accepted": 0, "angle_from_the_leaving_atom": 85}]}, {"point": "saddle 3", "what": "Between the two ends of its descents, Si2–O6 breaks and H25 moves from O13 to O15.", "unstable_mode_per_cm": "381i", "that_mode_mostly_changes": ["O15–H25", "O13–H25"], "free_energy_at_25_C_kJ_per_mol": {"ωB97M-V": 67.6, "PBE0-D3(BJ)": 69.9, "r²SCAN-D4": 64.7, "LC-ωPBE-D3(BJ)": 67.9, "ωB97M-V in C-PCM": 67.0}, "energy_without_thermal_terms_by_ωB97M-V_kJ_per_mol": 0.8, "note": "By ωB97M-V, with the thermal terms, it lies under a neighbouring minimum, and so is no barrier from that side.", "centre": "Si2", "centre's_charge": 1.99, "centre's_neighbours": [{"atoms": "Si2–O6", "group": "OH(Si), which leaves", "length_ang": 2.048, "bond_order": 0.3, "charge": -0.84, "hydrogen_bonds_accepted": 0}, {"atoms": "Si2–F1", "group": "F", "length_ang": 1.617, "bond_order": 0.61, "charge": -0.57, "hydrogen_bonds_accepted": 0, "angle_from_the_leaving_atom": 82}, {"atoms": "Si2–F3", "group": "F", "length_ang": 1.643, "bond_order": 0.58, "charge": -0.61, "hydrogen_bonds_accepted": 0, "angle_from_the_leaving_atom": 175}, {"atoms": "Si2–O4", "group": "O(Si)", "length_ang": 1.614, "bond_order": 0.75, "charge": -1.01, "hydrogen_bonds_accepted": 0, "angle_from_the_leaving_atom": 88}, {"atoms": "Si2–O8", "group": "O(S)", "length_ang": 1.662, "bond_order": 0.65, "charge": -0.95, "hydrogen_bonds_accepted": 0, "angle_from_the_leaving_atom": 82}], "other_changing_bonds": [{"atoms": "O13–H25", "length_ang": 1.189, "bond_order": 0.44}, {"atoms": "O15–H25", "length_ang": 1.228, "bond_order": 0.4}]}, {"point": "the products' complex", "molecules": "Si₂H₃SO₅F₂⁻ + SiH₄O + H₃O⁺ + 2 H₂O", "free_energy_at_25_C_kJ_per_mol": {"ωB97M-V": 54.3, "PBE0-D3(BJ)": 53.4, "r²SCAN-D4": 50.2, "LC-ωPBE-D3(BJ)": 56.0, "ωB97M-V in C-PCM": 50.3}, "energy_without_thermal_terms_by_ωB97M-V_kJ_per_mol": -12.9, "centre": "Si2", "centre's_charge": 2.07, "centre's_neighbours": [{"atoms": "Si2–O6", "group": "OH(Si), which leaves", "length_ang": 3.437, "bond_order": 0, "charge": -0.87, "hydrogen_bonds_accepted": 1}, {"atoms": "Si2–F1", "group": "F", "length_ang": 1.587, "bond_order": 0.66, "charge": -0.56, "hydrogen_bonds_accepted": 0}, {"atoms": "Si2–F3", "group": "F", "length_ang": 1.591, "bond_order": 0.65, "charge": -0.57, "hydrogen_bonds_accepted": 0}, {"atoms": "Si2–O4", "group": "O(Si)", "length_ang": 1.579, "bond_order": 0.8, "charge": -1.01, "hydrogen_bonds_accepted": 0}, {"atoms": "Si2–O8", "group": "O(S)", "length_ang": 1.632, "bond_order": 0.71, "charge": -0.96, "hydrogen_bonds_accepted": 0}]}], "barrier": {"at_25_C_kJ_per_mol": {"ωB97M-V": 70.5, "PBE0-D3(BJ)": 73.5, "r²SCAN-D4": 69.0, "LC-ωPBE-D3(BJ)": 70.7, "ωB97M-V in C-PCM": 72.9}, "range_over_the_methods_kJ_per_mol": 4.5, "that_range_as_percent_of_ωB97M-V's_barrier": 6, "by_ωB97M-V_it_runs": "from the separate reactants to intermediate 2", "its_parts_by_ωB97M-V_kJ_per_mol": {"energy_in_a_vacuum": -23.9, "the_continuum": 20.5, "zero_point_energy": 11.0, "thermal_enthalpy": -1.9, "minus_T_times_entropy": 64.9}, "the_same_rise_by_the_structures'_B3LYP-D4_kJ_per_mol": 65.8}, "rates": [{"celsius": 25, "barrier_by_ωB97M-V_kJ_per_mol": 70.5, "log10_of_the_rate_per_second_with_1_mol_per_L_of_etchant_with_its_parts_together": {"ωB97M-V": 0.4, "PBE0-D3(BJ)": -0.1, "r²SCAN-D4": 0.7, "LC-ωPBE-D3(BJ)": 0.4, "ωB97M-V in C-PCM": 0.0}}, {"celsius": 80, "barrier_by_ωB97M-V_kJ_per_mol": 82.2, "log10_of_the_rate_per_second_with_1_mol_per_L_of_etchant_with_its_parts_together": {"ωB97M-V": 0.7, "PBE0-D3(BJ)": 0.3, "r²SCAN-D4": 0.9, "LC-ωPBE-D3(BJ)": 0.7, "ωB97M-V in C-PCM": 0.3}}, {"celsius": 160, "barrier_by_ωB97M-V_kJ_per_mol": 99.3, "log10_of_the_rate_per_second_with_1_mol_per_L_of_etchant_with_its_parts_together": {"ωB97M-V": 1.0, "PBE0-D3(BJ)": 0.7, "r²SCAN-D4": 1.2, "LC-ωPBE-D3(BJ)": 1.0, "ωB97M-V in C-PCM": 0.6}}], "net_reaction": {"about": "That bond's reaction with the neutral reagent, between separate molecules in the continuum with no explicit water, each at 1 mol/L but for water, which is pure. Against eight measured equilibria, ωB97M-V's net reactions are 28 kJ/mol (109%) too favourable for the four in which HF replaces a borate's OH, and 6 (47%) off on average for the rest.", "smiles": "F[Si](F)(O[SiH3])O[SiH3] + O=S(=O)(O)O >> O=S(=O)(O)O[Si](F)(F)O[SiH3] + O[SiH3]", "free_energy_at_25_C_kJ_per_mol": {"ωB97M-V": 41.7, "PBE0-D3(BJ)": 42.8, "r²SCAN-D4": 41.6, "LC-ωPBE-D3(BJ)": 42.6, "CCSD(T)": 42.8, "ωB97M-V in C-PCM": 41.4}, "energy_without_thermal_terms_by_ωB97M-V_kJ_per_mol": 35.7}, "starts_in_the_search": 9891, "series": ["Si–OSiH₃, with F or OSiH₃ on the centre, in which what changes is the number of OSiH₃ groups on the centre", "Si(OSiH₃)–OSiH₃, with OH or F on the centre, in which what changes is the number of F groups on the centre", "Si(OSiH₃)F₂–OSiH₃ with each etchant"], "structures_ang": {"the separate cluster": ["F 0.261 2.665 0.626", "Si -0.542 1.388 0.104", "F -1.991 1.951 -0.260", "O 0.155 0.840 -1.214", "Si 0.895 -0.224 -2.245", "O -0.681 0.331 1.283", "Si -0.407 -1.057 2.145", "H 0.279 -0.064 -3.579", "H 0.693 -1.600 -1.737", "H 2.336 0.105 -2.293", "H 0.588 -1.880 1.422", "H 0.105 -0.674 3.479", "H -1.691 -1.781 2.269"], "the reactants' complex": ["F 0.639 3.647 -0.447", "Si 0.519 2.124 0.036", "F 0.318 1.340 -1.347", "O 1.905 1.741 0.717", "Si 2.733 0.897 1.883", "O -0.759 1.980 0.963", "Si -2.327 2.058 1.482", "O -1.885 -0.996 0.673", "S -0.548 -1.669 1.209", "O -0.495 -3.020 0.671", "O -0.674 -1.579 2.648", "O 0.558 -0.838 0.680", "O 0.252 -2.118 -3.009", "O -1.731 -0.580 -1.932", "O 1.961 -1.598 -1.289", "H 3.801 1.805 2.361", "H 3.345 -0.307 1.285", "H 1.836 0.553 3.005", "H -2.614 3.471 1.824", "H -2.468 1.215 2.685", "H -3.235 1.616 0.403", "H 2.493 -0.837 -1.584", "H 0.024 -3.062 -2.997", "H -0.553 -1.639 -2.686", "H -1.313 0.297 -1.994", "H -2.586 -0.497 -2.384", "H -1.859 -0.873 -0.326", "H 1.410 -1.294 -0.471", "H 1.255 -1.836 -2.060"], "saddle 1": ["F -0.403 -2.127 -2.553", "Si -0.428 -1.031 -1.389", "F -1.878 -0.353 -1.816", "O 0.496 0.259 -1.559", "Si 1.868 1.161 -1.703", "O -0.853 -1.561 0.092", "Si -2.239 -1.384 1.022", "O 3.453 -2.821 0.338", "S 2.212 -2.090 0.343", "O 1.511 -2.110 -0.956", "O 1.262 -2.921 1.330", "O 2.300 -0.738 0.886", "O 0.228 0.565 2.115", "O -0.619 2.630 1.016", "O -2.203 2.297 -0.934", "H 2.036 1.982 -0.485", "H 3.049 0.301 -1.925", "H 1.677 2.051 -2.872", "H -2.624 0.038 1.117", "H -1.903 -1.941 2.348", "H -3.328 -2.167 0.397", "H 0.982 0.117 1.662", "H 0.549 0.791 3.002", "H -0.244 1.731 1.444", "H 0.340 -2.625 1.157", "H -1.238 2.454 0.199", "H 0.140 3.158 0.710", "H -1.999 2.922 -1.649", "H -2.143 1.411 -1.339"], "intermediate 1": ["F 0.585 2.640 -1.695", "Si -0.299 1.388 -0.972", "F -1.695 2.137 -1.335", "O 0.372 1.664 0.518", "Si 1.372 2.894 1.043", "O 0.277 0.237 -1.980", "Si 1.323 0.127 -3.252", "O -1.338 0.081 -0.110", "S -2.087 -1.113 -0.648", "O -1.173 -2.251 -0.754", "O -2.836 -0.827 -1.840", "O -3.108 -1.415 0.476", "O 0.515 -0.531 2.196", "O -1.950 -1.692 2.689", "O 1.121 -2.191 0.424", "H 2.680 2.840 0.354", "H 1.562 2.648 2.491", "H 0.728 4.210 0.835", "H 0.848 0.948 -4.391", "H 1.363 -1.299 -3.649", "H 2.679 0.570 -2.850", "H 0.963 -1.504 1.207", "H 0.241 -2.239 -0.088", "H 1.157 -0.337 2.898", "H -1.054 -1.281 2.624", "H -1.793 -2.628 2.896", "H -2.637 -1.558 1.411", "H 1.794 -1.820 -0.177", "H 0.392 0.303 1.679"], "saddle 2": ["F 0.422 1.392 1.511", "Si 0.484 0.939 -0.139", "F 0.265 2.502 -0.539", "O 1.949 0.224 0.057", "Si 3.016 -0.147 1.267", "O 0.579 0.551 -1.883", "Si 1.794 -0.351 -2.626", "O -2.666 -1.559 0.395", "S -1.807 -1.014 -0.663", "O -0.901 -1.991 -1.223", "O -2.592 -0.282 -1.658", "O -0.942 0.069 0.108", "O -1.244 1.326 -3.252", "O -0.493 -0.084 3.558", "O -2.721 -0.892 2.876", "H 2.343 -0.949 2.315", "H 4.101 -0.937 0.646", "H 3.570 1.092 1.862", "H 1.950 -1.683 -2.015", "H 1.324 -0.491 -4.024", "H 3.070 0.394 -2.609", "H -1.442 2.270 -3.120", "H -0.296 1.014 -2.609", "H -1.953 0.805 -2.782", "H -3.363 -0.169 3.000", "H 0.123 -0.827 3.667", "H -1.742 -0.538 3.174", "H -0.126 0.457 2.821", "H -2.699 -1.120 1.884"], "intermediate 2": ["F 2.454 -1.263 -0.225", "Si 0.911 -0.765 -0.590", "F 0.279 -2.205 -0.201", "O 1.239 -0.382 -2.145", "Si 2.541 -0.325 -3.170", "O -0.850 -0.222 -0.998", "Si -1.392 0.385 -2.494", "O 0.841 1.757 2.562", "S 1.627 0.668 1.957", "O 1.520 -0.580 2.706", "O 2.980 1.067 1.643", "O 0.846 0.427 0.590", "O -1.632 2.089 2.050", "O -2.290 -0.175 1.135", "O -1.041 -1.706 2.856", "H 3.584 0.567 -2.614", "H 2.040 0.214 -4.453", "H 3.090 -1.686 -3.369", "H -2.823 0.668 -2.246", "H -1.238 -0.648 -3.533", "H -0.669 1.626 -2.825", "H -0.977 -2.634 2.582", "H -1.720 2.774 1.362", "H -0.629 1.968 2.253", "H -0.116 -1.372 2.850", "H -1.491 -0.219 -0.202", "H -1.871 -0.826 1.789", "H -3.235 -0.389 1.073", "H -1.978 1.187 1.658"], "saddle 3": ["F -2.180 -0.400 2.496", "Si -1.323 0.473 1.439", "F -1.855 1.914 2.024", "O -1.869 0.645 -0.070", "Si -2.177 -0.163 -1.481", "O -0.648 -1.382 0.895", "Si -1.166 -2.898 1.441", "O 0.286 0.691 1.793", "S 1.313 1.903 1.605", "O 2.527 1.215 1.176", "O 0.739 2.757 0.562", "O 1.419 2.557 2.890", "O 0.482 2.126 -1.990", "O 1.763 -1.113 -0.110", "O 1.710 0.102 -2.472", "H -3.129 -1.267 -1.217", "H -0.933 -0.707 -2.061", "H -2.785 0.816 -2.408", "H -2.616 -2.988 1.186", "H -0.414 -3.892 0.644", "H -0.864 -3.050 2.879", "H 0.281 -1.331 0.495", "H 1.756 -0.426 -1.621", "H 0.598 2.370 -1.024", "H 1.110 1.146 -2.232", "H 2.344 -1.886 -0.019", "H 2.180 -0.388 0.415", "H 2.627 0.308 -2.719", "H 0.824 2.869 -2.516"], "the products' complex": ["F -0.802 -0.352 2.595", "Si -0.931 1.045 1.854", "F -1.251 2.096 3.006", "O -2.098 1.055 0.791", "Si -2.909 1.111 -0.656", "O -0.296 -1.678 -0.145", "Si -1.615 -2.663 0.076", "O 0.547 1.377 1.246", "S 1.024 2.490 0.147", "O 2.451 2.249 0.062", "O 0.292 2.129 -1.069", "O 0.636 3.768 0.695", "O 0.744 -0.302 -1.992", "O 1.977 -1.804 1.121", "O 3.114 -0.294 -0.952", "H -2.252 0.206 -1.621", "H -2.901 2.505 -1.146", "H -4.292 0.663 -0.390", "H -2.766 -1.860 0.550", "H -1.962 -3.282 -1.225", "H -1.283 -3.705 1.076", "H 0.529 -1.769 0.432", "H 3.115 0.631 -0.618", "H 0.234 -0.887 -1.308", "H 1.725 -0.391 -1.732", "H 1.993 -1.263 1.926", "H 2.515 -1.304 0.466", "H 3.946 -0.418 -1.434", "H 0.514 0.648 -1.754"]}, "run_times": ["search by a learned potential (OrbMol-v2) plus a model of solvation (29 atoms): 1,051 s on 32 vCPUs (Intel Xeon).", "convergence of saddles, with the descents to their ends, by B3LYP-D4 in C-PCM water, in PySCF, 4 runs (29 atoms): 1,084 to 1,603 s each on 16 vCPUs (AMD EPYC, Intel Xeon).", "relaxation of the lowest candidates by B3LYP-D4 in C-PCM water, in PySCF, 4 runs (29 atoms): 547 to 608 s each on 16 vCPUs (AMD EPYC, Intel Xeon).", "vibrations by B3LYP-D4 in C-PCM water, in PySCF, 7 runs (29 atoms): 638 to 1,279 s each on 32 vCPUs (AMD EPYC, Intel Xeon).", "def2-TZVPD single points in PySCF, in four functionals in SMD water, and in ωB97M-V also in C-PCM and a vacuum, 9 runs (29 atoms): 737 to 1,131 s each on 8 vCPUs (AMD EPYC).", "search by a learned potential (OrbMol-v2) plus a model of solvation, 3 runs (13 to 16 atoms): 117 to 403 s each on 16 vCPUs (AMD EPYC).", "relaxation of the lowest candidates by B3LYP-D4 in C-PCM water, in PySCF, 4 runs (6 to 16 atoms): 17 to 272 s each on 4 vCPUs (AMD EPYC).", "vibrations by B3LYP-D4 in C-PCM water, in PySCF, 3 runs (13 to 16 atoms): 110 to 191 s each on 16 vCPUs (AMD EPYC, Intel Xeon).", "search by a learned potential (OrbMol-v2) plus a model of solvation, 2 runs (6 to 7 atoms): 18 to 141 s each on 4 vCPUs (AMD EPYC).", "vibrations by B3LYP-D4 in C-PCM water, in PySCF, 2 runs (6 to 7 atoms): 21 to 86 s each on 4 vCPUs (AMD EPYC).", "relaxation of the lowest candidates by B3LYP-D4 in C-PCM water, in PySCF (14 atoms): 246 s on 8 vCPUs (AMD EPYC).", "def2-TZVPD single points in PySCF, in four functionals in SMD water, and in ωB97M-V also in C-PCM and a vacuum, 5 runs (6 to 16 atoms): 39 to 283 s each on 4 vCPUs (AMD EPYC)."]}